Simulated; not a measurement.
{"formula": "RbThSe2Cl", "space_group": "P2_1/m", "property": "relaxed structure and formation energy", "method": {"name": "r²SCAN+rVV10", "program": "our DFT code"}, "notes": ["A learned potential took the relaxation's first steps, and DFT finished it. No distortion of lower symmetry was looked for, except any that an order of spins or orbitals brings, so the crystal may be unstable against one.", "The values with spin–orbit coupling rest on a further run, with no atom moved. All the others leave it out. In our tests on ThN and ThTe, the coupling raised the formation energy by 0.01 eV per atom in our DFT code, but by 0.06 and 0.03 in VASP.", "The hull is built from a list of measured and predicted phases of these elements, in the same method. Most of those were relaxed by a learned potential and then loosely by DFT, which in a few left the potential's cell as it was.", "In our tests the cohesive energies of Th to Cm missed by up to 1 eV per atom.", "A label such as Se1 counts that element's sites, in the structure's order.", "The formation energy is relative to bcc Rb, fcc Th, trigonal Se and Cl₂ molecules.", "Our list of phases has no other structure of this formula, so none was compared.", "Thorium has no stable isotope, so this crystal is radioactive.", "The gap in r²SCAN+rVV10 is typically 20 to 30% too narrow, by our tests."], "values": {"formation_energy_eV_per_atom": -2.073, "energy_above_hull_meV_per_atom": 62, "cohesive_energy_eV_per_atom": 4.85, "band_gap_eV": 2.83, "gap_is_direct": false, "least_direct_gap_eV": 2.85, "density_g_per_cm3": 4.84, "volume_Å3_per_atom": 35.06, "magnetic_order": "none", "formation_energy_with_spin_orbit_eV_per_atom": -2.073, "band_gap_with_spin_orbit_eV": 2.78, "least_direct_gap_with_spin_orbit_eV": 2.78, "dimensions_of_bonding": 3, "is_polar": false, "nearest_neighbours_Å": {"Th–Cl": 2.68, "Th–Se": 2.86, "Rb–Cl": 3.23}, "neighbours": {"Rb": "2 Cl at 3.23 Å and 5 Se (2 at 3.52, 2 at 3.54 and 1 at 3.59 Å)", "Th": "1 Cl at 2.68 Å and 5 Se (2 at 2.86, 1 at 2.95 and 2 at 2.97 Å) [ThClSe₅ octahedron, angles 83 to 98°]", "Se1": "2 Th at 2.86 Å (98° apart) and 3 Rb (2 at 3.52 and 1 at 3.59 Å)", "Se2": "3 Th (1 at 2.95 and 2 at 2.97 Å) and 2 Rb at 3.54 Å", "Cl": "1 Th at 2.68 Å and 2 Rb at 3.23 Å"}, "lowest_mixture_of_other_formulas": [{"formula": "ThSe2", "space_group": "Pnma", "share_of_atoms": 0.6, "formation_energy_eV_per_atom": -2.036, "structure_is_from": "the Materials Project"}, {"formula": "RbCl", "space_group": "Pm-3m", "share_of_atoms": 0.4, "formation_energy_eV_per_atom": -2.282, "structure_is_from": "the Materials Project"}], "energy_above_that_mixture_meV_per_atom": 62}, "structure": {"cell": {"a": 9.144, "b": 4.304, "c": 9.198, "beta": 104.45}, "sites": [["Rb", "2e", 0.2429, 0.25, 0.3134], ["Th", "2e", 0.3318, 0.25, 0.8227], ["Se", "2e", 0.6461, 0.25, 0.375], ["Se", "2e", 0.6612, 0.25, 0.9538], ["Cl", "2e", 0.0296, 0.25, 0.7656]], "relaxed_in": "r²SCAN+rVV10", "before_relaxation": {"source": "a calculated one from the Alexandria database", "space_group": "P2_1/m", "cell": {"a": 9.345, "b": 4.342, "c": 9.465, "beta": 105.23}, "sites": [["Rb", "2e", 0.2446, 0.25, 0.315], ["Th", "2e", 0.332, 0.25, 0.8254], ["Se", "2e", 0.6464, 0.25, 0.3664], ["Se", "2e", 0.6572, 0.25, 0.9566], ["Cl", "2e", 0.0341, 0.25, 0.7661]]}}, "notes_on_the_results": {"notes": ["Through its 5 Se and 1 Cl, Th shares edges with 4 Th. That count leaves out Rb.", "The RbCl in the mixture lies 5 meV per atom below its usual form, which is in space group Fm-3m (COD 9009736).", "No moments survive from a start with parallel spins.", "The band gap is indirect, from the zone-boundary point k = (0.5, 0, −0.5) to the zone-boundary point k = (0.5, 0, 0). The least direct gap lies at the zone-boundary point k = (0.5, 0, 0). Here k is in the reciprocal axes of the conventional cell."], "on_the_method": {"known_error": "On compounds with a large volume per atom in our tests, it missed measured formation enthalpies by 0.06 eV per atom and volumes by 1.7% on average. Its competing phases and elements may have used any of our builds. Put on one zero, their energies agreed within 0.13 meV per atom in nine of ten, but about one magnetic run in fifty ended in another state."}}, "run_times": {"relaxation_and_ground_state": ["The learned potential PET-MAD, first guess at the structure, which DFT may not use (10 atoms): 13 s on 4 vCPUs (AMD EPYC).", "Our DFT code, r²SCAN+rVV10 single point, 2 runs (10 atoms, 24 k-points): 12 s and 27 s (spin-polarised) on 4 vCPUs (Intel Xeon).", "Our DFT code, r²SCAN+rVV10 relaxation, 2 runs (10 atoms): 14 s (112 k-points, 2 steps) and 17 s (24 k-points, 8 steps) on 16 vCPUs (Intel Xeon).", "Our DFT code, r²SCAN+rVV10 single point with band energies, 2 runs (10 atoms, 24 k-points): 9 s (bands at 44 k-points) and 13 s (bands at 84 k-points) on 16 vCPUs (Intel Xeon).", "Our DFT code, r²SCAN+rVV10+SOC single point with band energies (10 atoms, 24 k-points, bands at 13 k-points): 10 s on 16 vCPUs (Intel Xeon).", "Together these used 20 vCPU-minutes."]}}